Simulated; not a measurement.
{"formula": "TeSe2", "space_group": "P1", "property": "band gap under pressure", "method": {"name": "r²SCAN+rVV10, from cells of slightly less and more volume with the shape and atoms relaxed, at 0 K", "program": "dft", "known_error": "In our tests of r²SCAN on nine mostly stiff crystals without moments, the gap's dE/d ln V was on average 1.0 eV from the measured one and its dE/dP 7 meV per GPa, though a soft crystal's error per GPa can be many times that."}, "notes": ["Its molecules, chains or layers are only weakly bound to one another, so the modulus, and any slope per GPa, is rough.", "The slopes leave out spin–orbit coupling, which can change them.", "The remaining notes are on the crystal's structure and ground state.", "Without spin–orbit coupling, a narrow gap in r²SCAN+rVV10 of a compound of Sb, Te, Hg or Tl can be too wide as well as too narrow."], "caution": "Some of these results are doubtful; see the notes after them.", "values": {"gap_slope_with_pressure_meV_per_GPa": -56.6, "gap_slope_with_log_volume_eV": 1.01, "least_direct_gap_slope_with_log_volume_eV": 0.64, "hydrostatic_bulk_modulus_GPa": 17.9}, "structure": {"cell": {"a": 4.127, "b": 5.025, "c": 8.84, "alpha": 91.58, "beta": 91.3, "gamma": 90.01}, "sites": [["Te", "1a", 0, 0, 0], ["Te", "1a", 0.487, 0.6431, 0.12], ["Se", "1a", 0.4693, 0.1086, 0.4154], ["Se", "1a", 0.4838, 0.7891, 0.6095], ["Se", "1a", 0.4673, 0.3348, 0.8845], ["Se", "1a", 0.8313, 0.4504, 0.5115]], "relaxed_in": "r²SCAN+rVV10", "starting_structure": "a calculated one from the Alexandria database"}, "ground_state": {"method": "r²SCAN+rVV10", "program": "dft", "energy_above_hull_meV_per_atom": 36, "band_gap_eV": 1.09, "band_gap_with_spin_orbit_eV": 1.03, "magnetic_order": "none"}, "notes_on_the_results": {"notes": ["With 2% less and more volume (steps of 0.02 in ln V), and the shape and atoms relaxed, the pressure changes by +0.38 and −0.33 GPa, which is a bulk modulus of 17.9 GPa. Each 1% of volume changes a by 0.34%, b by 0.11% and c by 0.55%, and the angles too.", "The r²SCAN+rVV10 gap changes by −21 meV when squeezed and by +20 meV when stretched, so dE/d ln V is 1.01 eV and dE/dP is −56.6 meV per GPa.", "The least direct gap changes by −13 meV when squeezed and by +12 meV when stretched, so its dE/d ln V is 0.64 eV and its dE/dP is −36.0 meV per GPa.", "A slope of under 1 eV in the volume is within the method's error, so even its sign is unsure.", "The remaining notes are on the crystal's structure and ground state.", "The crystal's relaxation moved far from the starting structure.", "The crystal lies 36 meV per atom above another structure of this formula, one from the Materials Project in space group C2, whose strongest bonds, judged by their lengths, form chains."]}, "run_times": {"this_property": ["r²SCAN+rVV10 relaxation in a fixed cell, 11 runs (6 atoms, 210 k-points): from 7 s (1 step) to 35 s (7 steps) on 16 vCPUs (AMD EPYC), summing to 4.1 min.", "r²SCAN+rVV10 single point with band energies, 3 runs (6 atoms, 48 k-points): from 15 s (bands at 75 k-points) to 27 s (bands at 108 k-points) on 4 vCPUs, summing to 61 s.", "Together these used 69 vCPU-minutes."]}}